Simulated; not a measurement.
{"property": "formation energy and charge levels of a defect in a 2D semiconductor or insulator", "host": "monolayer h-BN (honeycomb)", "formula": "BN", "defect": "Tl on a site of B", "symbol": "Tl_B", "series": ["Atoms on a site of B, in monolayer h-BN, with what is put in changing", "Monolayers with Tl on the site of a cation, with the host changing"], "method": "Plane-wave PAW DFT in our DFT code, on a free-standing monolayer that repeats only in its plane, with no symmetry and no vibrations. r²SCAN+rVV10 made 78 rough relaxations in a cell of 50 sites at one k-point, from different sites, remade bonds, random moves and net spins, and from the lowest neutral shapes among 120 relaxations in a learned potential. The search had no starts from the learned potential PET-MAD. In 3,051 other cases its starts gave a neutral form over 0.1 eV (4% of a typical gap) below the other first starts' in 1.0%, and such a form of another defect in 2.4%. That test covered only neutral states. r²SCAN+rVV10 relaxed the lowest few at each charge in the main cell of 162 sites at Γ, and HSE06, which has no dispersion here, relaxed the lowest few of those, and each charge's shape at the next. r²SCAN+rVV10 also tried HSE06's lowest. rev-vdW-DF2 relaxed only r²SCAN+rVV10's lowest, or failing that HSE06's. Each of these three functionals has its own lattice, which is held. Forces were brought under 0.025 eV/Å. The charges from −2 to +2 were tried. The screened hybrid is a single point on HSE06's structure. It is r²SCAN with a share of exact exchange that follows the sheet's calculated screening, from 18% at short range to 100% at long range. Spin–orbit coupling is only in the values that name it, which are single points with any moment along the normal. Each listed charge's lowest state in the main cell was tested by our DFT code's search for lower electronic states. A charged cell is corrected to a lone defect by our own form of the dielectric-slab correction (after Komsa and others, Phys. Rev. X 4, 031044), with r²SCAN+rVV10's static polarisabilities and the far atoms' potentials.", "lab_check_and_known_error": "This kind missed its lab check for levels, sites and ionisation energies, and passed it for the type of doping. The levels were measured by tunnelling in Mo and W dichalcogenides on substrates, while these sheets are free, and are themselves uncertain by 0.1 to 0.35 eV. With spin–orbit shifts added, HSE06's one-electron levels missed 21 measured depths by 0.30 eV on average (14% of the gap, against a mark of 10%), mostly by being shallower, and ordered 87% of clearly different pairs rightly. Its charge transition levels missed 12 by 0.29 eV (15%), the screened hybrid's by 0.27 (14%), and both ordered only 55% rightly. HSE06 had the measured type of doping in 24 of 26 cases, and the site, shape or spin in 10 of 14, some of them measured on thicker crystals, and two hosts' ionisation energies missed by 3% on average. Before doubtful measurements were set aside those were 25 of 29, 10 of 15 and, for three hosts, 6%. No formation energy was checked against a measurement. In r²SCAN+rVV10, and mostly in Mo and W dichalcogenides, a cell about twice as large moved formation energies and levels by 0.02 eV on average (under 1% of the mean energy or gap), though a shallow carrier's can move by 0.2. In that functional VASP repeated 49 formation energies to 0.02 eV on average (0.7% of their mean size), and 99 levels to under 0.01 eV (0.3% of the gap). In 59 cases from across this kind, a search with three times the starts found an HSE06 state that was over 0.1 eV lower (4% of a typical gap) at 10 of 195 charges, by up to 0.85 eV, though at none in a Mo or W dichalcogenide.", "definitions": "A defect counts as named while its guests stay near their sites and no other atom leaves its own by most of a bond. Other defects of the same atoms, such as swaps, weren't searched in full. Charge transition levels are thermodynamic, between the lowest shapes and spins found at each charge, and include the weakly screened energy of charging a sheet in vacuum. Of the band gaps, only the screened hybrid's and G₀W₀'s have that energy too, so a level just beyond another method's edge (a negative depth) can be inside a free sheet's gap. The screened hybrid's depths can be a few tenths of an eV too large, as its gap is mostly wider than G₀W₀'s and lacks spin–orbit coupling. A substrate or a dielectric would narrow the gap, and make donors and acceptors shallower. A carrier spreads over the cell if its mean weight on the outer half of the atoms is over 60% of that on all. A charge that is only such a carrier isn't counted, and a method that doesn't hold a charge has no value for its levels. A defect that is positive at mid-gap acts as a donor, and one that is negative as an acceptor, while a neutral one may still be a deep trap. There two charges are given where a level lies within 0.1 eV, and a neutral defect's spread carrier counts as given up. The screening length is 2π times the in-plane polarisability. One-electron levels are Kohn–Sham eigenvalues above that method's valence band, aligned by the far atoms with no charge correction. They're among the ten bands on either side of the last filled one, less those that spread over the cell. Without spin or spin–orbit coupling each holds two electrons. HSE06's solid reservoirs have r²SCAN+rVV10's cells, which are scaled to its own minimum unless they hold layers, chains or molecules. In a limit that is rich in one of the host's elements, the monolayer sets the other's, and no further compound is considered. A method in which the monolayer is unstable against its elements has no such limits. Heights count from the bent sheet, and nearest atoms are in Å from the defect's middle, with z along the normal. Moments are Hirshfeld's. A small v is a vacancy.", "notes": ["The bottom of this sheet's conduction band is a weakly bound state near the vacuum level, so depths from it are less sure.", "Tl_B(+1) has opposed moments in HSE06, which favours them, so it may be a broken-symmetry stand-in for the true spin state. Its largest moment is 0.7 μB there, and 0.6 in r²SCAN+rVV10.", "Tl_B(+1) bends or strains the whole cell, so its energy depends on the cell's size.", "Tl_B(-1) is counted, in r²SCAN+rVV10 and the runs that start from it, with another shape. There: One Tl lies 2.05 Å along the normal and 0.16 Å sideways from a site of B, with 3 N at 2.33 and 2.52 (×2) Å. The sheet bends by 0.7 Å across the cell.", "Tl_B(-1) bends or strains the whole cell, so its energy depends on the cell's size.", "Tl_B(-2) bends or strains the whole cell, so its energy depends on the cell's size.", "At the charge +2, HSE06 didn't hold a further hole at the defect."], "host_values": {"lattice_constants_Å": {"HSE06": [2.495], "r²SCAN+rVV10": [2.499], "rev-vdW-DF2": [2.509]}, "bonds_in_HSE06_Å": {"B–N": [1.44]}, "band_gap_eV": {"HSE06": 5.67, "screened hybrid": 7.72, "r²SCAN+rVV10": 5.21, "rev-vdW-DF2": 4.36, "r²SCAN+rVV10 with spin–orbit coupling": 5.21, "G₀W₀ from r²SCAN, on HSE06's structure": 7.34}, "valence_band_from_the_vacuum_eV": {"HSE06": -6.57, "screened hybrid": -7.85, "r²SCAN+rVV10": -6.04, "rev-vdW-DF2": -5.97, "r²SCAN+rVV10 with spin–orbit coupling": -6.04}, "static_screening_length_in_r²SCAN+rVV10_Å": 8.6, "formation_energy_eV_per_formula_unit": {"HSE06": -2.67, "r²SCAN+rVV10": -2.69, "rev-vdW-DF2": -2.55}}, "formation_energy_when_neutral_eV": {"caution": "Some of these results are doubtful; see the notes after them.", "from hcp Tl and α-B": {"HSE06": 8.59, "r²SCAN+rVV10": 8.17, "rev-vdW-DF2": 7.97}, "on the two limits": "They are lower bounds, since a guest's own compounds with the host's elements may form first, which can raise them by several eV.", "B-rich, with Tl from hcp Tl": {"HSE06": 8.59, "r²SCAN+rVV10": 8.17, "rev-vdW-DF2": 7.97}, "N-rich, with Tl from hcp Tl": {"HSE06": 5.92, "r²SCAN+rVV10": 5.48, "rev-vdW-DF2": 5.42}, "notes_on_the_results": {"caution": ["The defect bends or strains the whole cell, so its energies depend on the cell's size, and a substrate would change them."]}}, "charge_with_the_Fermi_level_at_mid_gap": {"HSE06": "0 or -1", "screened hybrid": "0", "r²SCAN+rVV10": "-1", "rev-vdW-DF2": "0 or -1"}, "charges_stable_within_the_gap": {"HSE06": [0, -1, -2], "screened hybrid": [1, 0, -1, -2]}, "charge_transition_levels": [{"transition": "(+1/0)", "caution": "Some of these results are doubtful; see the notes after them.", "from_the_vacuum_eV": {"HSE06": -6.79, "screened hybrid": -6.79, "r²SCAN+rVV10": -6.74, "r²SCAN+rVV10 with spin–orbit coupling": -6.77}, "above_the_valence_band_eV": {"HSE06": -0.23, "screened hybrid": 1.05, "r²SCAN+rVV10": -0.7, "r²SCAN+rVV10 with spin–orbit coupling": -0.72}, "below_the_conduction_band_eV": {"HSE06": 5.89, "screened hybrid": 6.67, "r²SCAN+rVV10": 5.91, "r²SCAN+rVV10 with spin–orbit coupling": 5.93}, "notes_on_the_results": {"caution": ["At the charge +1 the carrier is lower when spread over the cell in r²SCAN+rVV10, where a higher state that holds it is counted."]}}, {"transition": "(0/-1)", "caution": "Some of these results are doubtful; see the notes after them.", "from_the_vacuum_eV": {"HSE06": -3.76, "screened hybrid": -3.79, "r²SCAN+rVV10": -3.61, "rev-vdW-DF2": -3.87, "r²SCAN+rVV10 with spin–orbit coupling": -3.64}, "above_the_valence_band_eV": {"HSE06": 2.81, "screened hybrid": 4.05, "r²SCAN+rVV10": 2.43, "rev-vdW-DF2": 2.1, "r²SCAN+rVV10 with spin–orbit coupling": 2.4}, "below_the_conduction_band_eV": {"HSE06": 2.86, "screened hybrid": 3.67, "r²SCAN+rVV10": 2.77, "rev-vdW-DF2": 2.26, "r²SCAN+rVV10 with spin–orbit coupling": 2.81}, "notes_on_the_results": {"caution": ["At the charge -1, r²SCAN+rVV10 has another shape or spin than HSE06, and rev-vdW-DF2 starts from that."]}}, {"transition": "(-1/-2)", "caution": "Some of these results are doubtful; see the notes after them.", "from_the_vacuum_eV": {"HSE06": -1.32, "screened hybrid": -1.33, "r²SCAN+rVV10": -1.33, "rev-vdW-DF2": -1.53, "r²SCAN+rVV10 with spin–orbit coupling": -1.36}, "above_the_valence_band_eV": {"HSE06": 5.25, "screened hybrid": 6.51, "r²SCAN+rVV10": 4.71, "rev-vdW-DF2": 4.44, "r²SCAN+rVV10 with spin–orbit coupling": 4.69}, "below_the_conduction_band_eV": {"HSE06": 0.42, "screened hybrid": 1.21, "r²SCAN+rVV10": 0.5, "rev-vdW-DF2": -0.08, "r²SCAN+rVV10 with spin–orbit coupling": 0.52}, "notes_on_the_results": {"caution": ["At the charge -1, r²SCAN+rVV10 has another shape or spin than HSE06, and rev-vdW-DF2 starts from that."]}}], "agreement_of_the_methods": "HSE06, r²SCAN+rVV10 and rev-vdW-DF2 agree on the sign of the formation energy from the elements, and span 0.62 eV, or 7% of the largest. HSE06, screened hybrid, r²SCAN+rVV10 and rev-vdW-DF2 disagree on its charge at mid-gap, though a level lies close to there. From the vacuum, the 3 functionals' (+1/0) levels span 0.05 eV, or 1% of HSE06's gap. From the vacuum, the 4 functionals' (0/-1) levels span 0.26 eV, or 5% of HSE06's gap. From the vacuum, the 4 functionals' (-1/-2) levels span 0.21 eV, or 4% of HSE06's gap.", "states": [{"charge": 1, "method": "HSE06", "net_spin_μB": 1, "structure": "One Tl lies 2.39 Å along the normal from a site of B, with 3 N at 2.68 (×2) and 2.70 Å. The sheet bends by 0.6 Å across the cell.", "largest_moments_μB": ["N 0.69", "N 0.69", "N -0.64"], "Bader_charges_e": ["Tl +0.76"], "one_electron_levels_in_the_gap_eV": {"HSE06": ["1.41: up, empty, 84% on N, 15% on B", "4.41 (×2): up, empty, 66% on Tl, 18% on N, 15% on B", "5.66: up, empty, 39% on B, 36% on N, 24% on Tl", "1.05: down, empty, 85% on N, 14% on B", "1.97: down, empty, 82% on N, 17% on B", "4.39: down, empty, 67% on Tl, 18% on N, 14% on B", "4.46: down, empty, 66% on Tl, 19% on N, 15% on B"], "r²SCAN+rVV10 with spin–orbit coupling": ["0.19: empty", "0.48: empty", "0.98: empty", "3.53 (×2): empty", "4.29 (×2): empty", "4.97 (×2): empty", "5.17 (×3): empty", "5.20: empty"]}, "charge_correction_eV": 0.95, "nearest_atoms": ["Tl 0.00 0.01 2.95", "N 0.00 1.58 0.75", "N 1.41 -0.80 0.82", "N -1.41 -0.80 0.82", "B -1.28 2.17 0.41", "B 1.28 2.17 0.41", "B -1.26 -2.19 0.45", "B 1.26 -2.19 0.45", "B 2.54 0.00 0.44", "B -2.54 0.00 0.44", "N 0.00 -2.88 0.36", "N 2.50 1.43 0.32", "N -2.50 1.43 0.32"], "next_states_found": [{"higher_by_eV": {"HSE06": 0.12}, "net_spin_μB": 3, "structure": "One Tl lies 2.35 Å along the normal from a site of B, with 3 N at 2.65 Å. The sheet bends by 0.6 Å across the cell."}]}, {"charge": 0, "method": "HSE06", "net_spin_μB": 2, "structure": "One Tl lies 2.21 Å along the normal from a site of B, with 3 N at 2.56 Å. The sheet bends by 0.6 Å across the cell.", "largest_moments_μB": ["N 0.53", "N 0.53", "N 0.53"], "Bader_charges_e": ["Tl +0.67"], "one_electron_levels_in_the_gap_eV": {"HSE06": ["5.28 (×2): up, empty, 58% on Tl, 21% on N, 20% on B", "0.23: down, filled, 82% on N, 11% on B, 7% on Tl", "2.64 (×2): down, empty, 83% on N, 16% on B", "5.30 (×2): down, empty, 57% on Tl, 22% on N, 20% on B"], "r²SCAN+rVV10 with spin–orbit coupling": ["0.15: filled", "1.72 (×2): empty", "4.37 (×2): empty", "4.97 (×2): empty"]}, "nearest_atoms": ["Tl 0.00 0.00 2.75", "N 0.00 1.55 0.72", "N -1.34 -0.78 0.72", "N 1.34 -0.78 0.72", "B -1.25 2.16 0.46", "B 1.25 -2.17 0.46", "B 2.50 0.00 0.46", "B 1.26 2.16 0.46", "B -2.50 0.00 0.46", "B -1.25 -2.17 0.46", "N 2.50 1.44 0.40", "N -2.50 1.44 0.40", "N 0.00 -2.89 0.41"], "next_states_found": [{"higher_by_eV": {"HSE06": 0.22}, "net_spin_μB": 0, "structure": "One Tl lies 1.24 Å along the normal from a site of B, with 3 N at 2.03 Å. The sheet bends by 1.2 Å across the cell."}, {"higher_by_eV": {"HSE06": 0.28}, "net_spin_μB": 0, "structure": "One Tl lies 2.21 Å along the normal and 0.22 Å sideways from a site of B, with 3 N at 2.44 and 2.62 (×2) Å. The sheet bends by 0.5 Å across the cell. Its moments are opposed (a broken-symmetry state), so this isn't a true gap between multiplets."}]}, {"charge": -1, "method": "HSE06", "net_spin_μB": 1, "structure": "One Tl lies 1.64 Å along the normal from a site of B, with 3 N at 2.17 Å. The sheet bends by 1.1 Å across the cell.", "largest_moments_μB": ["Tl 0.65", "N 0.08", "N 0.08", "N 0.08"], "Bader_charges_e": ["Tl +0.90"], "one_electron_levels_in_the_gap_eV": {"HSE06": ["0.22 (×2): up, filled, 85% on N, 12% on B", "0.51: up, filled, 79% on N, 10% on B, 10% on Tl", "1.17 (×2): up, filled, 80% on N, 16% on B", "1.65: up, filled, 54% on Tl, 37% on N, 9% on B", "0.33 (×2): down, filled, 82% on N, 13% on B", "0.66: down, filled, 84% on N, 11% on B", "1.28 (×2): down, filled, 80% on N, 15% on B, 5% on Tl", "3.36: down, empty, 63% on Tl, 29% on N, 8% on B"], "r²SCAN+rVV10 with spin–orbit coupling": ["0.34: filled", "0.37: filled", "0.40: filled", "0.51: filled", "0.63: filled", "0.87: filled", "1.19: filled", "1.28: filled", "1.62: filled", "1.82: filled", "2.65: empty"]}, "charge_correction_eV": 0.91, "nearest_atoms": ["Tl 0.00 0.00 2.62", "N 1.48 -0.85 1.28", "N 0.00 1.71 1.28", "N -1.48 -0.85 1.28", "B -1.24 2.22 0.87", "B 1.30 -2.19 0.87", "B 2.54 -0.03 0.87", "B 1.24 2.22 0.87", "B -2.55 -0.03 0.87", "B -1.30 -2.19 0.87"], "next_states_found": [{"higher_by_eV": {"HSE06": 0.12}, "net_spin_μB": 1, "structure": "One Tl lies 2.08 Å along the normal and 0.13 Å sideways from a site of B, with 3 N at 2.33 and 2.53 (×2) Å. The sheet bends by 0.7 Å across the cell."}]}, {"charge": -2, "method": "HSE06", "net_spin_μB": 0, "structure": "One Tl lies 1.96 Å along the normal from a site of B, with 3 N at 2.35 Å. The sheet bends by 1.1 Å across the cell.", "Bader_charges_e": ["Tl +0.47"], "one_electron_levels_in_the_gap_eV": {"HSE06": ["0.06: filled, 83% on N, 17% on B", "0.33: filled, 83% on N, 17% on B", "0.39 (×2): filled, 80% on N, 19% on B", "1.22 (×2): filled, 76% on N, 18% on B, 6% on Tl", "1.68: filled, 81% on N, 13% on B, 5% on Tl", "2.66 (×2): filled, 80% on N, 16% on B", "2.95: filled, 58% on Tl, 33% on N, 9% on B"], "r²SCAN+rVV10 with spin–orbit coupling": ["0.09 (×2): filled", "0.34 (×2): filled", "0.41 (×4): filled", "1.18 (×2): filled", "1.24 (×2): filled", "1.68 (×2): filled", "2.62 (×2): filled", "2.76 (×4): filled"]}, "charge_correction_eV": 3.78, "nearest_atoms": ["Tl 0.01 0.00 2.93", "N 1.43 -0.83 1.25", "N 0.00 1.66 1.25", "N -1.44 -0.83 1.27", "B 2.50 -0.05 0.85", "B 1.21 2.19 0.85", "B -1.22 2.19 0.86", "B 1.29 -2.15 0.86", "B -2.51 -0.05 0.87", "B -1.30 -2.15 0.87"]}], "lowest_neutral_shapes_of_the_search": [{"method": "r²SCAN+rVV10, roughly, in the small cell", "above_the_lowest_eV": 0.0, "net_spin_μB": 2, "structure": "One Tl lies 2.16 Å along the normal from a site of B, with 3 N at 2.54 Å. The sheet bends by 0.2 Å across the cell."}, {"method": "r²SCAN+rVV10, roughly, in the small cell", "above_the_lowest_eV": 0.61, "net_spin_μB": 0, "structure": "One Tl lies 1.30 Å along the normal from a site of B, with 3 N at 2.05 Å. The sheet bends by 0.8 Å across the cell."}], "run_times": ["r²SCAN+rVV10 single point in our DFT code (50 atoms): 9 s on 4 vCPUs (AMD EPYC).", "r²SCAN+rVV10 rough relaxations of the search, up to eight in turn, in our DFT code, 17 runs (50 atoms): 76 to 1,130 s each on 4 vCPUs (AMD EPYC 9755).", "relaxations with a learned potential, and not DFT (50 atoms): 6 s on one shared H100.", "r²SCAN+rVV10 single point in our DFT code, 6 runs (162 atoms): 28 to 177 s each on 16 vCPUs (AMD EPYC, AMD EPYC 9755).", "r²SCAN+rVV10 relaxation in our DFT code, 9 runs (162 atoms): 114 to 372 s each on 16 vCPUs (AMD EPYC 9755, Intel Xeon 6975P-C).", "HSE06 single point in our DFT code (162 atoms): 16 s on one H200.", "HSE06 relaxation in our DFT code, 13 runs (162 atoms): 18 to 63 s each on one H100.", "HSE06 search for a lower electronic state in our DFT code, 5 runs (162 atoms): 28 to 34 s each on one H100.", "r²SCAN+rVV10 search for a lower electronic state in our DFT code, 5 runs (162 atoms): 206 to 348 s each on 16 vCPUs (AMD EPYC 9755).", "screened hybrid single point in our DFT code (162 atoms): 33 s on one H200.", "screened hybrid single point with a search for a lower electronic state in our DFT code, 4 runs (162 atoms): 57 to 91 s each on one H100.", "rev-vdW-DF2 single point in our DFT code (162 atoms): 27 s on 16 vCPUs (AMD EPYC).", "rev-vdW-DF2 relaxation with a search for a lower electronic state in our DFT code, 4 runs (162 atoms): 230 to 561 s each on 16 vCPUs (AMD EPYC 9755).", "r²SCAN+rVV10 spin–orbit single point in our DFT code (162 atoms): 14 s on one H200.", "r²SCAN+rVV10 spin–orbit single point with a search for a lower electronic state in our DFT code, 4 runs (162 atoms): 16 to 25 s each on one H100."]}